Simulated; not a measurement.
{"title": "Selective deposition: the packing of a layer of CF₃C₂H₄SH [3,3,3-trifluoropropanethiol] on amorphous Si₃N₄ with 4.3 NH₂ and 4.3 NH per nm²", "series": [{"series": "Selective deposition: a layer of CF₃C₂H₄SH [3,3,3-trifluoropropanethiol] on each surface", "what_changes": "the surface"}, {"series": "Selective deposition: a layer of each inhibitor on amorphous Si₃N₄ with 4.3 NH₂ and 4.3 NH per nm²", "what_changes": "the inhibitor"}], "layer": "a layer of C₃H₄SF₃ from CF₃C₂H₄SH, held by S–Si bonds, in place of some of the face's NH₂", "equation": "CF₃C₂H₄SH + NH₂* → C₃H₄SF₃* + NH₃", "notation": "A star marks what is bound to the surface.", "method": {"slab": "The slab was cut from a glass that learned NEP potentials quenched from the melt, and that r²SCAN+rVV10 relaxed to zero stress. Its lower part is held, and the cut bonds there are capped with H. The learned PET-MAD-S 1.6 annealed both the glass and the slab's top, and r²SCAN+rVV10 then chose among several forms. For this record DFT relaxed all but the 39 held atoms of the slab's 105 (Si₃₁N₄₆H₂₈), in a periodic cell of 10.73 by 10.87 Å at 87° (1.16 nm²) that is 30 Å high.", "dft": "Plane-wave PAW DFT, with a cutoff of 570 eV (around which the plane waves fade out), the Γ point alone, Gaussian smearing of 0.01 eV and a dipole correction. Each gas is one molecule in a box, at the same cutoff. Structures were converged on r²SCAN+rVV10's own forces, nearly always to 0.04 eV/Å, and to 0.1 unless a doubt says otherwise, by our optimiser, in which a learned potential only chooses the next point. Each energy is then a single point with a search for lower electronic states, magnetic ones included. The values in HSE06-D3(BJ), optB88-vdW, rev-vdW-DF2 and ωB97M-V are such single points on r²SCAN+rVV10's structures, and not those methods' own minima or saddles.", "form": "Its form is the product of a first reaction on the clean face: condensation of its S–H with the face's N–H group.", "search": "Molecules were added one at a time, from 405 starts in all, which the potential PET-MAD (PET-MAD-S 1.6, learned from r²SCAN without spin), with D3(BJ) added, relaxed and ranked. In that search each took the lowest site that was left, and the earlier ones kept theirs, though DFT may have preferred other sites at each coverage. The best were also annealed from 450 K with a second learned potential. At each listed coverage DFT took a few steps from the best few of each search, and relaxed the lowest. A lower packing may exist.", "lower_forms": "In r²SCAN+rVV10, the search for a precursor's reactions on this layer found the layer with a hole 0.16 eV lower. DFT relaxed each such form, in which molecules or protons have moved. The energies below are the lowest forms', but the structures, their other properties and the run times are the first search's. ωB97M-V wasn't run on all those forms, so some energies lack it."}, "known_errors": ["This method's transition states missed our check against measurements: r²SCAN+rVV10 put 18 of 19, mostly of small molecules on silicon and metals, lower against the gas than experiments do, and was off by 0.38 eV on average (76% of their mean size, or 3.7 decades in a rate at 250 °C), and rev-vdW-DF2 by 0.30 eV (59%). A second check judged r²SCAN+rVV10's mean errors by pass marks that we fixed beforehand. Its measurements are mostly of small molecules, and its desorptions mostly of weakly bound ones, near 200 K. The 55 free-energy barriers to desorption from metals were 22% off, mostly too high, which passes, but is no better than guessing one value for all (rev-vdW-DF2 was 30% off, mostly too low, and misses). Without Au and Ag r²SCAN+rVV10's error is 32%, which would miss. The 31 on bare oxides and graphite were 18% off, which passes (rev-vdW-DF2 was 29% off, and misses). The 20 prefactors of desorption were 1.5 decades off, mostly too high, which only just passes, but is no better than guessing one value for all. The 16 free-energy barriers to a first reaction on metals were 26% off, mostly too low, which misses (rev-vdW-DF2 was 26% off, mostly too low, and misses). The 14 free-energy barriers to a layer's decomposition on metals were 51% off, mostly too high, which misses, and is no better than guessing one value for all (rev-vdW-DF2 was 50% off, and misses). The worst was four times too high, in a perfect layer that left its fragments no free site, and 3 more layers gave no value. The 10 chances that a precursor reacts at a collision were 4.2 decades off, too high in 8, which misses, and is no better than guessing one value for all (rev-vdW-DF2 was 4.0 decades off, too high in 8, and misses). About half of those references are our estimates from the dose that saturates a face, whereas the calculation is for its best site. The 12 chances that H₂ or CH₄ reacts at a collision with a metal were 1.6 decades off, too high in 12, which passes (rev-vdW-DF2 was 1.0 decades off, too high in 10, and passes). The 43 full layers' densities were 27% off, which misses. On metals the outcome was right for 42 of 43 molecules that react on heating, and 18 of 27 that leave whole, which misses. Another 5 of its slowest cases hadn't ended. No rate was checked for a precursor of Mo, Ru or Hf, on a native oxide, or for any precursor on a layer.", "Of 30 random early layers that were searched again, twice as hard and from another seed, 28 (nine on conductors) were compared in r²SCAN+rVV10, as the other two had since been given another form. The full layer's count changed in 10 (36%), by one molecule in seven and by two in three, so its density is rough. At the same coverage the mean energy of adding moved by 0.05 eV on average (4% of its mean size), either way. The first molecule's moved by over 0.1 eV in five, and by 0.69 eV (32%) at most.", "This is one patch of 1.2 nm² of one glass, whose sites differ from each other and from other patches'. Its top has tetrahedra that share an edge, which may be unusually reactive.", "Every molecule takes one form, that of the first on the clean face, and counts only if it lies about as close to the face as that. Later reactions, such as further bonds to the face or cross-links, are left out, as are the barriers to adding each molecule. The cell holds a whole number of molecules, so the density comes in steps of 0.86 per nm². A real layer has disorder and gaps that so small a cell can't show.", "Energies are electronic ones, extrapolated to no smearing, with no zero-point, thermal or entropy terms and no spin–orbit coupling. They hold for this slab and coverage, and the slab's size wasn't varied for this case.", "These are calculated steps on ideal slabs, and no forecast of whether or where a film grows, even where the methods agree. A rule that we built on such steps called 22 of 50 published cases of selective deposition rightly (44%), where always saying “no selectivity” gets 25.", "The Si₃N₄ slab isn't in its lowest form. The values here count from the slab as it was prepared, unless they say otherwise."], "coverages": {"about": "An energy of adding is the equation's, for each molecule that was added since the row before, and is negative where that is favourable. Heights are those of each molecule's top atom above the clean face's four highest heavy atoms. The hidden share and the widest opening (a circle's diameter) are of the molecules' van der Waals spheres, seen from straight above. The spacing is the mean distance to the nearest molecule's foot. Charges are Bader's, for each molecule's largest fragment. All but the energies are r²SCAN+rVV10's.", "in_order": [{"molecules": 0, "per_nm2": 0.0, "protons_on_the_face": {"N–H": 15}, "dipole_e_Å": 0.48, "levels_from_the_vacuum_eV": {"highest_filled": -4.53, "lowest_empty": -0.76}}, {"molecules": 1, "per_nm2": 0.9, "energy_of_adding_eV": {"r²SCAN+rVV10": -0.42, "rev-vdW-DF2": -0.42, "optB88-vdW": -0.51, "HSE06-D3(BJ)": -0.56, "ωB97M-V": -0.43}, "bonds_to_the_face": {"S–Si": {"for_each_molecule": 1.0, "mean_Å": 2.18}}, "heights_Å": [3.3], "spacing_Å": 10.7, "hidden_share": 0.27, "widest_opening_Å": 8.1, "charge_e": -0.75, "protons_on_the_face": {"N–H": 13}, "dipole_e_Å": 0.12, "levels_from_the_vacuum_eV": {"highest_filled": -5.07, "lowest_empty": -1.11}}, {"molecules": 2, "per_nm2": 1.7, "bonds_to_the_face": {"S–Si": {"for_each_molecule": 1.0, "mean_Å": 2.17}}, "heights_Å": [3.4, 3.6], "spacing_Å": 3.6, "hidden_share": 0.54, "widest_opening_Å": 5.2, "charge_e": -0.74, "protons_on_the_face": {"N–H": 11}, "dipole_e_Å": -0.11, "levels_from_the_vacuum_eV": {"highest_filled": -5.43, "lowest_empty": -1.4}}, {"molecules": 3, "per_nm2": 2.6, "bonds_to_the_face": {"S–Si": {"for_each_molecule": 1.0, "mean_Å": 2.16}}, "heights_Å": [3.6, 3.7, 4.0], "spacing_Å": 4.3, "hidden_share": 0.76, "widest_opening_Å": 3.4, "charge_e": -0.73, "protons_on_the_face": {"N–H": 9}, "dipole_e_Å": -0.4, "levels_from_the_vacuum_eV": {"highest_filled": -5.92, "lowest_empty": -1.8}}, {"molecules": 4, "per_nm2": 3.4, "is": "the full layer", "bonds_to_the_face": {"S–Si": {"for_each_molecule": 1.0, "mean_Å": 2.15}}, "heights_Å": [3.5, 4.0, 4.2, 4.6], "spacing_Å": 3.9, "hidden_share": 0.9, "widest_opening_Å": 1.9, "charge_e": -0.72, "protons_on_the_face": {"N–H": 7}, "dipole_e_Å": -0.63, "levels_from_the_vacuum_eV": {"highest_filled": -6.15, "lowest_empty": -2.29}}, {"molecules": 5, "per_nm2": 4.3, "is": "one more than the full layer", "bonds_to_the_face": {"S–Si": {"for_each_molecule": 1.0, "mean_Å": 2.16}}, "heights_Å": [3.4, 4.0, 4.6, 5.0, 5.4], "spacing_Å": 3.5, "hidden_share": 0.98, "widest_opening_Å": 0.5, "charge_e": -0.71, "protons_on_the_face": {"N–H": 5}, "dipole_e_Å": -0.78, "levels_from_the_vacuum_eV": {"highest_filled": -6.42, "lowest_empty": -2.58}}]}, "full_layer": {"criterion": "By our own criterion the layer is full once further molecules would each gain over 0.6 eV less than the first, on average. That includes 0.1 eV, as its first molecule lies deeper than in the separate calculation on the clean face. The rest is the least limit that we use.", "molecules": 4, "per_nm2": 3.4, "count_by_each_method_among_the_listed_coverages": {"r²SCAN+rVV10": 4, "rev-vdW-DF2": 4, "optB88-vdW": 4, "HSE06-D3(BJ)": 4, "ωB97M-V": 4}}, "values": [{"quantity": "the energy of adding the first molecule", "eV": {"r²SCAN+rVV10": -0.42, "rev-vdW-DF2": -0.42, "optB88-vdW": -0.51, "HSE06-D3(BJ)": -0.56, "ωB97M-V": -0.43}, "agreement": "The slab's 5 methods with dispersion agree on the sign, and span 0.14 eV, or 33% of r²SCAN+rVV10's value."}, {"quantity": "the mean energy of adding a molecule, up to the full layer", "eV": {"r²SCAN+rVV10": -0.28, "rev-vdW-DF2": -0.28, "optB88-vdW": -0.4, "HSE06-D3(BJ)": -0.38, "ωB97M-V": -0.31}, "agreement": "The slab's 5 methods with dispersion agree on the sign, and span 0.12 eV, or 43% of r²SCAN+rVV10's value."}], "structure": {"about": "The full layer as r²SCAN+rVV10 relaxed it, in Å, without the hydrogens on carbon. The vacuum lies along +z.", "cell_in_the_plane": [[10.73, 0.0], [0.59, 10.85]], "molecules": ["F 4.08 5.77 18.43; C 4.16 5.77 17.09; F 4.58 7.00 16.72; F 5.16 4.91 16.76; C 2.86 5.41 16.45; C 2.94 5.32 14.93; S 1.23 5.20 14.29", "F 1.35 -1.14 18.79; C 1.39 -0.51 17.60; F 2.40 0.40 17.69; F 1.77 -1.42 16.68; C 0.06 0.13 17.28; C -0.12 0.51 15.82; S 0.94 1.91 15.31", "F 10.89 7.40 17.32; C 9.70 6.77 17.11; F 9.96 5.45 17.06; F 8.95 6.99 18.20; C 9.05 7.28 15.85; C 7.74 6.57 15.56; S 6.72 7.46 14.35", "F 5.95 -0.92 17.13; C 6.04 0.33 16.63; F 5.96 1.19 17.65; F 7.31 0.44 16.12; C 4.99 0.56 15.58; C 4.76 2.02 15.20; S 6.13 2.90 14.37"], "atoms_of_the_face_that_they_are_bonded_to": "Si 6.45 1.74 12.56; Si 1.44 4.26 12.37; Si 7.91 7.50 12.55; Si 1.29 1.41 13.27"}, "notes_on_the_results": {"doubts": ["By r²SCAN+rVV10 this form wouldn't be taken up in 100 s at 100 Pa and then stay for a second, between 100 and 300 °C, so the layer may not form."]}, "run_times": ["search for a layer's packing with the learned potential PET-MAD and D3(BJ), 6 runs (116 to 171 atoms): 2 to 638 s each on 32 vCPUs (AMD EPYC, Intel Xeon).", "r²SCAN+rVV10 relaxation, with the learned potential PET-MAD choosing the steps, 3 runs (105 to 129 atoms): 27 to 117 s each on 16 vCPUs (AMD EPYC, Intel Xeon).", "r²SCAN+rVV10 single point, with a search for lower electronic states, 8 runs (105 to 145 atoms): 46 to 139 s each on 16 vCPUs (AMD EPYC, Intel Xeon).", "anneals by molecular dynamics, and relaxations with a learned potential, and not DFT, 5 runs (113 to 145 atoms): 42 to 115 s each on one shared H100.", "r²SCAN+rVV10 start of a relaxation, with the learned potential PET-MAD choosing the steps, 25 runs (113 to 145 atoms): 32 to 192 s each on 16 vCPUs (AMD EPYC, Intel Xeon).", "r²SCAN+rVV10 relaxation of a molecule in the DFT code, with the learned potential PET-MAD choosing the steps, 2 runs (4 to 12 atoms): 22 to 67 s each on 8 vCPUs (AMD EPYC, Intel Xeon).", "r²SCAN+rVV10 single point of a molecule in the DFT code, with a search for lower electronic states, 2 runs (4 to 12 atoms): 17 to 92 s each on 8 vCPUs (AMD EPYC, Intel Xeon).", "search for a layer's weakest molecule with the learned potential PET-MAD and D3(BJ) (149 atoms): 95 s on 16 vCPUs (AMD EPYC).", "rev-vdW-DF2 single point, with a search for lower electronic states, 7 runs (105 to 145 atoms): 42 to 150 s each on 16 vCPUs (AMD EPYC, Intel Xeon).", "optB88-vdW single point, with a search for lower electronic states, 7 runs (105 to 145 atoms): 48 to 141 s each on 16 vCPUs (AMD EPYC, Intel Xeon).", "HSE06-D3(BJ) single point, with a search for lower electronic states (105 atoms): 14 s on one H200.", "ωB97M-V single point, with a search for lower electronic states (105 atoms): 23 s on one H200.", "HSE06-D3(BJ) single point, with a search for lower electronic states, 6 runs (113 to 145 atoms): 193 to 403 s each on 16 vCPUs (AMD EPYC, Intel Xeon).", "ωB97M-V single point, with a search for lower electronic states, 6 runs (113 to 145 atoms): 620 to 1,613 s each on 16 vCPUs (AMD EPYC, Intel Xeon).", "rev-vdW-DF2 single point of a molecule in the DFT code, with a search for lower electronic states, 2 runs (4 to 12 atoms): 14 to 84 s each on 8 vCPUs (AMD EPYC, Intel Xeon).", "optB88-vdW single point of a molecule in the DFT code, with a search for lower electronic states, 2 runs (4 to 12 atoms): 14 to 73 s each on 8 vCPUs (AMD EPYC, Intel Xeon).", "HSE06-D3(BJ) single point of a molecule in the DFT code, with a search for lower electronic states, 2 runs (4 to 12 atoms): 16 to 96 s each on 8 vCPUs (AMD EPYC, Intel Xeon).", "ωB97M-V single point of a molecule in the DFT code, with a search for lower electronic states, 2 runs (4 to 12 atoms): 116 to 287 s each on 8 vCPUs (Intel Xeon)."]}